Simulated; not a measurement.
{"formula": "NaLaTe2O8", "space_group": "I-4", "property": "refractive index and optical absorption", "method": {"name": "r²SCAN by independent particles, moved to HSE06's gap, without excitons, local fields, phonons or spin–orbit coupling", "program": "dft", "known_error": "In our tests on 54 crystals with direct gaps over 1.2 eV, it missed the refractive index measured below the gap by 3% on average, while Abbe numbers were about a quarter too high, and absorption near the edge was often only half the measured."}, "notes": ["r²SCAN misplaces the f levels of La, so the transitions from or to them are unreliable.", "The remaining notes are on the crystal's structure and ground state.", "The gap in r²SCAN is typically 20 to 30% too narrow, by our tests."], "values": {"refractive_index_at_long_wavelengths": 1.88, "electronic_permittivity": 3.53, "refractive_index_at_589_nm": 1.92, "refractive_index_at_589_nm_by_polarisation": {"across c": 1.93, "along c": 1.9}, "birefringence_at_long_wavelengths": 0.029, "birefringence_at_589_nm": 0.029, "abbe_number": 32, "onset_of_direct_absorption_at_1_per_μm_eV": 4.35, "onset_above_band_gap_eV": 0.03, "onset_of_direct_absorption_at_10_per_μm_eV": 4.87, "direct_absorption_at_589_nm_per_μm": 0, "efficiency_of_an_ideal_solar_cell_0.5_μm_thick_by_direct_absorption_percent": 0.0}, "structure": {"cell": {"a": 5.391, "c": 11.607}, "sites": [["Na", "2a", 0, 0, 0], ["La", "2c", 0, 0.5, 0.25], ["Te", "2b", 0, 0, 0.5], ["Te", "2d", 0, 0.5, 0.75], ["O", "8g", 0.1559, 0.2376, 0.4141], ["O", "8g", 0.1595, 0.7396, 0.833]], "relaxed_in": "r²SCAN", "starting_structure": "a calculated one, made by putting other elements into a structure from the Materials Project or the Crystallography Open Database and relaxing it with the learned potential PET-OMat"}, "ground_state": {"method": "r²SCAN", "program": "dft", "energy_above_hull_meV_per_atom": 45, "magnetic_order": "none"}, "notes_on_the_results": {"notes": ["Every transition is moved up by 1.19 eV, which makes the least direct gap 4.33 eV, as in HSE06. That is also its band gap, to within 0.02 eV.", "The transition across r²SCAN's least direct gap, at Γ, is allowed: its Kane energy 2|p|²/m is 1.71 eV, as a mean over polarisations (2.6 across c and 0.00 along c). That is summed over the 2 transitions within about 0.03 eV of the lowest. Another strong transition lies only 0.07 eV higher, and isn't counted.", "The polarisations' onsets lie close together: their spread, from where one reaches 1 per μm to where all do, is 0.05 eV.", "Up to 11 eV, the mean ε₂, smoothed by 0.1 eV, has peaks of 3.1 at 5.7 eV, 2.2 at 7.5 eV and 6.1 at 10.1 eV.", "The onsets share the error of HSE06's gap. In our tests on crystals other than halides to which it gave 4 to 6 eV, HSE06 missed 14 measured band gaps by 0.4 eV on average, nearly always too narrow, and 28 edges of absorption by as much, either way."]}, "run_times": {"this_property": ["HSE06 single point with band energies (12 atoms, 32 k-points, bands at 4 k-points): 19 s on 16 vCPUs (Intel Xeon).", "r²SCAN single point with independent-particle optics (12 atoms, 128 k-points, 99 bands, k·p interpolation between the k-points): 64 s on 4 vCPUs (Intel Xeon).", "r²SCAN single point with independent-particle optics (12 atoms, 128 k-points, 1 k-point for the optics, 32 empty bands): 32 s on 4 vCPUs (Intel Xeon).", "Together these used 11 vCPU-minutes."]}}